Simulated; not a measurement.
{"formula": "C8H8N2O2", "space_group": "P-1", "property": "electric field gradients and quadrupole couplings", "method": {"name": "r²SCAN+rVV10", "program": "dft", "known_error": "In our tests on 74 crystals, 83 quadrupole couplings of various elements lay typically 10% from the measured ones, and within 25% four times in five, though small ones can be far off."}, "notes": ["The gradients are for atoms at rest. Vzz is the tensor's principal value of largest size. A coupling is the size of eQVzz/h, for the isotope's tabulated quadrupole moment Q (Stone, IAEA, INDC(NDS)-0833, 2021). A site's number counts its element's sites in the structure's order.", "Our tests had no ²H, and no ¹⁴N in a molecule. Where water or a CH₃, NH₃ or NH₄ group turns, a measured coupling is an average, and can be far smaller.", "The remaining notes are on the crystal's structure and ground state.", "In a crystal of molecules, the gap in r²SCAN+rVV10 was typically 35 to 45% narrower than by G₀W₀ in our tests."], "caution": "Some of these results are doubtful; see the notes after them.", "values": {"sites": {"C1": {"Vzz_1e21_V_per_m2": -3.25, "asymmetry": 0.32}, "C2": {"Vzz_1e21_V_per_m2": 2.87, "asymmetry": 0.08}, "C3": {"Vzz_1e21_V_per_m2": 2.33, "asymmetry": 0.57}, "C4": {"Vzz_1e21_V_per_m2": 2.96, "asymmetry": 0.03}, "C5": {"Vzz_1e21_V_per_m2": 2.4, "asymmetry": 0.5}, "C6": {"Vzz_1e21_V_per_m2": 2.95, "asymmetry": 0.11}, "C7": {"Vzz_1e21_V_per_m2": 4.01, "asymmetry": 0.2}, "C8": {"Vzz_1e21_V_per_m2": 1.05, "asymmetry": 0.79}, "H1": {"Vzz_1e21_V_per_m2": 2.86, "asymmetry": 0.06, "isotope": "2H", "quadrupole_coupling_size_MHz": 0.198, "highest_NQR_line_MHz": 0.151}, "H2": {"Vzz_1e21_V_per_m2": 2.88, "asymmetry": 0.05, "isotope": "2H", "quadrupole_coupling_size_MHz": 0.199, "highest_NQR_line_MHz": 0.152}, "H3": {"Vzz_1e21_V_per_m2": 2.7, "asymmetry": 0.05, "isotope": "2H", "quadrupole_coupling_size_MHz": 0.187, "highest_NQR_line_MHz": 0.142}, "H4": {"Vzz_1e21_V_per_m2": 2.72, "asymmetry": 0.02, "isotope": "2H", "quadrupole_coupling_size_MHz": 0.188, "highest_NQR_line_MHz": 0.142}, "H5": {"Vzz_1e21_V_per_m2": 2.99, "asymmetry": 0.04, "isotope": "2H", "quadrupole_coupling_size_MHz": 0.206, "highest_NQR_line_MHz": 0.157}, "H6": {"Vzz_1e21_V_per_m2": 2.69, "asymmetry": 0.06, "isotope": "2H", "quadrupole_coupling_size_MHz": 0.186, "highest_NQR_line_MHz": 0.142}, "H7": {"Vzz_1e21_V_per_m2": 2.89, "asymmetry": 0.05, "isotope": "2H", "quadrupole_coupling_size_MHz": 0.199, "highest_NQR_line_MHz": 0.152}, "H8": {"Vzz_1e21_V_per_m2": 2.75, "asymmetry": 0.02, "isotope": "2H", "quadrupole_coupling_size_MHz": 0.19, "highest_NQR_line_MHz": 0.143}, "O1": {"Vzz_1e21_V_per_m2": 21.4, "asymmetry": 0.89, "isotope": "17O", "quadrupole_coupling_size_MHz": 13.2, "highest_NQR_line_MHz": 3.56}, "O2": {"Vzz_1e21_V_per_m2": 21.5, "asymmetry": 0.88, "isotope": "17O", "quadrupole_coupling_size_MHz": 13.3, "highest_NQR_line_MHz": 3.58}, "N1": {"Vzz_1e21_V_per_m2": -2.31, "asymmetry": 0.62, "Vzz_axis": "at 86° to its shortest bond (to O)", "isotope": "14N", "quadrupole_coupling_size_MHz": 1.14, "highest_NQR_line_MHz": 1.03}, "N2": {"Vzz_1e21_V_per_m2": -10.3, "asymmetry": 0.62, "Vzz_axis": "at 89° to its shortest bond (to N)", "isotope": "14N", "quadrupole_coupling_size_MHz": 5.1, "highest_NQR_line_MHz": 4.62}}}, "structure": {"cell": {"a": 5.677, "b": 8.127, "c": 8.826, "alpha": 117.16, "beta": 105.72, "gamma": 88.99}, "sites": [["C", "2i", 0.0307, 0.2037, 0.4658], ["C", "2i", 0.0796, 0.5467, 0.2922], ["C", "2i", 0.1322, 0.6682, 0.4722], ["C", "2i", 0.1361, 0.4463, 0.8254], ["C", "2i", 0.2467, 0.1942, 0.5811], ["C", "2i", 0.2961, 0.3179, 0.7622], ["C", "2i", 0.313, 0.8543, 0.7878], ["C", "2i", 0.3491, 0.6866, 0.6235], ["H", "2i", 0.1764, 0.5414, 0.9665], ["H", "2i", 0.2031, 0.4464, 0.2417], ["H", "2i", 0.3097, 0.8229, 0.8949], ["H", "2i", 0.3511, 0.5605, 0.6387], ["H", "2i", 0.3714, 0.0949, 0.5333], ["H", "2i", 0.4508, 0.9734, 0.8401], ["H", "2i", 0.4623, 0.3108, 0.8536], ["H", "2i", 0.4764, 0.2895, 0.3976], ["O", "2i", 0.1206, 0.1401, 0.984], ["O", "2i", 0.2213, 0.9126, 0.2294], ["N", "2i", 0.0152, 0.9493, 0.1705], ["N", "2i", 0.0692, 0.9015, 0.72]], "relaxed_in": "r²SCAN+rVV10", "starting_structure": "a measured one from the Crystallography Open Database"}, "ground_state": {"method": "r²SCAN+rVV10", "program": "dft", "energy_above_hull_meV_per_atom": 374, "magnetic_order": "none"}, "notes_on_the_results": {"notes": ["By Löwdin's projections, N1's p orbital along the axis of Vzz holds 1.21 electrons, and the two across it 1.00 each on average; N2's p orbital along the axis of Vzz holds 1.55 electrons, and the two across it 1.12 each on average. These counts move charge from anions to cations, so they compare only between sites with like neighbours, and to about 0.03 electron. In our tests such counts followed large changes of a gradient, but not always those of about 10%.", "Where the asymmetry is near 1, Vzz's sign and axis say little."]}, "run_times": {"this_property": ["r²SCAN+rVV10 single point with electric field gradients (40 atoms, 140 k-points): 24 s on 16 vCPUs (Intel Xeon).", "r²SCAN+rVV10 single point (40 atoms, 140 k-points): 46 s on 16 vCPUs (Intel Xeon).", "Together these used 19 vCPU-minutes."]}}